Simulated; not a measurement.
{"formula": "Co2RhS4", "space_group": "Imma", "property": "Bader charges", "method": {"name": "r²SCAN, with Bader's analysis of the density", "program": "our DFT code", "known_error": "In our tests on over 100 crystals, our DFT code's and VASP's mean charges of an element differed by 0.01 e in the median, and by about 0.3 e at most, in perchlorates, where our DFT code's match a calculation with all the electrons."}, "notes": ["A Bader charge is not an oxidation state: in a salt it's usually smaller, and in an alloy it also counts how the atoms share the space.", "Our own script averages the atoms' charges, and gives any maximum of the density on a bond between two like atoms of a non-metal or metalloid to those atoms.", "The remaining notes are on the crystal's structure and ground state.", "r²SCAN's large moments can open a gap in a chalcogenide or pnictide of Fe, Co or Ni that is really a metal, as FeSe is, though a real gap may also be over twice as wide.", "r²SCAN can choose the wrong magnetic order, or give one to a crystal that really has none."], "structure": {"cell": {"a": 6.781, "b": 6.86, "c": 9.65}, "sites": [["Co", "4c", 0.25, 0.25, 0.25], ["Co", "4e", 0, 0.25, 0.6252], ["Rh", "4a", 0, 0, 0], ["S", "8h", 0, 0.027, 0.2439], ["S", "8i", 0.2357, 0.25, 0.0153]], "relaxed_in": "r²SCAN", "starting_structure": "a calculated one from the Materials Project"}, "values": {"mean_charges_e": {"Co": 0.85, "Rh": 0.62, "S": -0.58}, "mean_basin_volumes_Å3": {"Co": 11.1, "Rh": 13.5, "S": 19.1}}, "ground_state": {"method": "r²SCAN", "program": "our DFT code", "energy_above_hull_meV_per_atom": 6, "magnetic_order": "antiferromagnetic"}, "run_times": {"this_property": ["Our DFT code, r²SCAN single point with Bader charges (14 atoms, 192 k-points, spin-polarised): 32 s on 16 vCPUs (AMD EPYC)."]}}